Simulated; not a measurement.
{"formula": "Au2SbS2", "space_group": "C2/m", "property": "electric field gradients and quadrupole couplings", "method": {"name": "r²SCAN+rVV10", "program": "dft", "known_error": "These runs use's own PAW data, which differ from the ground state's."}, "notes": ["The gradients are for atoms at rest. Vzz is the tensor's principal value of largest size. A coupling is the size of eQVzz/h, for the isotope's tabulated quadrupole moment Q (Stone, IAEA, INDC(NDS)-0833, 2021). A site's number counts its element's sites in the structure's order.", "Spin–orbit coupling is left out, which can move the gradients at and beside Au and Sb. In our tests it moved some heavy elements' by next to nothing, and Bi's in Bi₂Se₃ by over half.", "The remaining notes are on the crystal's structure and ground state.", "Without spin–orbit coupling, a narrow gap in r²SCAN+rVV10 of a compound of Sb, Te, Hg or Tl can be too wide as well as too narrow."], "values": {"sites": {"Au1": {"Vzz_1e21_V_per_m2": -50.5, "asymmetry": 0.37, "Vzz_axis": "towards a neighbouring S", "isotope": "197Au", "quadrupole_coupling_size_MHz": 668, "highest_NQR_line_MHz": 341}, "Au2": {"Vzz_1e21_V_per_m2": -50.9, "asymmetry": 0.02, "Vzz_axis": "towards a neighbouring S", "isotope": "197Au", "quadrupole_coupling_size_MHz": 673, "highest_NQR_line_MHz": 337}, "Sb": {"Vzz_1e21_V_per_m2": -37.3, "asymmetry": 0.31, "isotope": "121Sb", "quadrupole_coupling_size_MHz": 489, "highest_NQR_line_MHz": 144}, "S": {"Vzz_1e21_V_per_m2": -7.43, "asymmetry": 0.74, "isotope": "33S", "quadrupole_coupling_size_MHz": 12.5, "highest_NQR_line_MHz": 6.78}}}, "structure": {"cell": {"a": 6.506, "b": 14.528, "c": 5.139, "beta": 94.18}, "sites": [["Au", "4e", 0.25, 0.25, 0], ["Au", "4h", 0, 0.1323, 0.5], ["Sb", "4i", 0.2101, 0, 0.9407], ["S", "8j", 0.2046, 0.3746, 0.7256]], "relaxed_in": "r²SCAN+rVV10", "starting_structure": "a calculated one, made by putting other elements into a structure from the Materials Project or the Crystallography Open Database and relaxing it with the learned potential PET-OMat"}, "ground_state": {"method": "r²SCAN+rVV10", "program": "dft", "energy_above_hull_meV_per_atom": 34, "magnetic_order": "none"}, "notes_on_the_results": {"notes": ["By Löwdin's projections in the DFT code, Au1's d orbitals hold 9.67 electrons, and dxy + dx²−y² − (dxz + dyz)/2 − dz² is +0.25, with z along the axis of Vzz; Au2's d orbitals hold 9.63 electrons, and dxy + dx²−y² − (dxz + dyz)/2 − dz² is +0.24, with z along the axis of Vzz. These counts move charge from anions to cations, so they compare only between sites with like neighbours, and to about 0.03 electron. A positive imbalance makes Vzz more positive, but uneven p orbitals, which aren't counted, often outweigh it.", "The gradient at Au1 and Au2 is less sure than the known error says. Those of linear gold(I) were 11 to 38% too small, and those of square-planar gold(III) up to 1.9 mm/s off, most of all where the measured one is near zero."]}, "run_times": {"this_property": ["r²SCAN+rVV10 single point with electric field gradients (10 atoms, 162 k-points): 17 s on 4 vCPUs (Intel Xeon).", "r²SCAN+rVV10 single point (10 atoms, 162 k-points): 11 s on 16 vCPUs (AMD EPYC).", "Together these used 4.1 vCPU-minutes."]}}